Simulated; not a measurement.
{"series": "A molecule breaks one of a surface atom's bonds (the etchant: H₂O; the proton's relay: H₂O; the surface: β-Si₃N₄(0001) with 6.0 OH and 6.0 NH per nm²; the site: 1; the atom's end groups: (OH); the atom's bonds to the solid: 3; the kind of bond: one to the solid)", "what_changes": "the bond", "about": "These values are gathered from the members' own records, and the series may have further members that aren't given here. A pair of members is compared in the methods that have both. The methods disagree on it if two put it in opposite orders, each by more than any stated margin, and it's otherwise too close to tell if one is within that margin. Signs are counted likewise. A percentage is null where the mean size is within the margin. Agreement between methods doesn't show that they're right.", "quantities": [{"quantity": "the barrier from the lowest earlier minimum on the surface to the saddle, in eV"}, {"quantity": "the largest rise on the whole way from the reactants to the products, any desorption included, in eV"}, {"quantity": "the saddle's energy from the gas, in eV"}, {"quantity": "the adsorption energy, in eV", "methods_and_checks": ["Plane-wave PAW DFT on slabs in VASP 6.6.1, with no zero-point terms. A learned potential proposed the structures, r²SCAN+rVV10 converged them, and any other method is a single point on those. Where 17 saddles from the same search were set against experiments, mostly for small molecules on silicon and metals, r²SCAN+rVV10's energy from the gas was off by 0.38 eV on average (70% of their mean size), and too low in 16. Against seven measured activation energies of eliminations from silanes, halodisilanes and germanes in the gas, r²SCAN+rVV10 with zero-point terms was off by 0.18 eV on average (8%), and missed our mark on the changes between like reactions (0.28 eV off, or about 100% of their mean size). On those molecules ωB97M-V (7%) and CCSD(T) (5%) met our marks. The highest step of one atom's removal didn't predict the measured activation energies of eight whole etches of Si and SiO₂, and missed our mark. Three of those, all by halogens or their atoms, had a stage for which no path to a stable product was found, and the other five were off by 0.8 eV on average (about 80%). These checks, and any counts of repeated searches, are from calculations in our DFT code, another code. The quickest 26 of 28 steps that were searched afresh in both codes had the same sort of outcome, though in one a search found only a part of the path. Their r²SCAN+rVV10 barriers and other energies differed by a mean 0.018 eV (under 2%), and by at most 0.05 eV but for two reaction energies (0.13 and 0.28 eV), whose searches probably found different products. The other 2 weren't compared. RPBE has no dispersion term, so can put a state that dispersion binds, as it does a large adsorbed molecule, far too high. The methods' agreement is therefore also counted without it. A value “on a cluster” is a hybrid's on the slab, corrected to the named method on a cluster that is cut from it, and so isn't independent of that hybrid's."], "agreement": {"margin": 0.03, "all methods but CCSD(T) on a cluster and RPBE and ωB97M-V on a cluster": {"on_each_pair's_order": {"agree": 1, "disagree": 0}}, "all methods": {"on_each_pair's_order": {"agree": 0, "disagree": 0, "too_close_to_tell": 1}}, "HSE06-D3(BJ) against r²SCAN+rVV10": {"on_each_pair's_order": {"agree": 1, "disagree": 0}, "mean_difference": 0.12, "mean_absolute_difference_as_percent_of_the_mean_size": 9.3}, "rev-vdW-DF2 against r²SCAN+rVV10": {"on_each_pair's_order": {"agree": 1, "disagree": 0}, "mean_difference": 0.125, "mean_absolute_difference_as_percent_of_the_mean_size": 9.7}, "CCSD(T) on a cluster against r²SCAN+rVV10": {"on_each_pair's_order": {"agree": 1, "disagree": 0}, "mean_difference": 0.2, "mean_absolute_difference_as_percent_of_the_mean_size": 15.4}, "RPBE against r²SCAN+rVV10": {"on_each_pair's_order": {"agree": 0, "disagree": 0, "too_close_to_tell": 1}, "mean_difference": 0.8, "mean_absolute_difference_as_percent_of_the_mean_size": 61.8}, "ωB97M-V on a cluster against r²SCAN+rVV10": {"on_each_pair's_order": {"agree": 1, "disagree": 0}, "mean_difference": 0.145, "mean_absolute_difference_as_percent_of_the_mean_size": 11.2}}}, {"quantity": "the reaction energy, in eV", "methods_and_checks": ["Plane-wave PAW DFT on slabs in VASP 6.6.1, with no zero-point terms. A learned potential proposed the structures, r²SCAN+rVV10 converged them, and any other method is a single point on those. Where 17 saddles from the same search were set against experiments, mostly for small molecules on silicon and metals, r²SCAN+rVV10's energy from the gas was off by 0.38 eV on average (70% of their mean size), and too low in 16. Against seven measured activation energies of eliminations from silanes, halodisilanes and germanes in the gas, r²SCAN+rVV10 with zero-point terms was off by 0.18 eV on average (8%), and missed our mark on the changes between like reactions (0.28 eV off, or about 100% of their mean size). On those molecules ωB97M-V (7%) and CCSD(T) (5%) met our marks. The highest step of one atom's removal didn't predict the measured activation energies of eight whole etches of Si and SiO₂, and missed our mark. Three of those, all by halogens or their atoms, had a stage for which no path to a stable product was found, and the other five were off by 0.8 eV on average (about 80%). These checks, and any counts of repeated searches, are from calculations in our DFT code, another code. The quickest 26 of 28 steps that were searched afresh in both codes had the same sort of outcome, though in one a search found only a part of the path. Their r²SCAN+rVV10 barriers and other energies differed by a mean 0.018 eV (under 2%), and by at most 0.05 eV but for two reaction energies (0.13 and 0.28 eV), whose searches probably found different products. The other 2 weren't compared. RPBE has no dispersion term, so can put a state that dispersion binds, as it does a large adsorbed molecule, far too high. The methods' agreement is therefore also counted without it. A value “on a cluster” is a hybrid's on the slab, corrected to the named method on a cluster that is cut from it, and so isn't independent of that hybrid's."], "agreement": {"margin": 0.03, "all methods but RPBE": {"on_each_pair's_order": {"agree": 1, "disagree": 0}}, "all methods": {"on_each_pair's_order": {"agree": 1, "disagree": 0}}, "HSE06-D3(BJ) against r²SCAN+rVV10": {"on_each_pair's_order": {"agree": 1, "disagree": 0}, "mean_difference": 0.14, "mean_absolute_difference_as_percent_of_the_mean_size": 30.1}, "rev-vdW-DF2 against r²SCAN+rVV10": {"on_each_pair's_order": {"agree": 1, "disagree": 0}, "mean_difference": 0.065, "mean_absolute_difference_as_percent_of_the_mean_size": 14.0}, "RPBE against r²SCAN+rVV10": {"on_each_pair's_order": {"agree": 1, "disagree": 0}, "mean_difference": 0.62, "mean_absolute_difference_as_percent_of_the_mean_size": 133.3}}}]}